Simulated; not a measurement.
{"formula": "VRuRh", "space_group": "P3m1", "property": "Bader charges", "method": {"name": "r²SCAN, with Bader's analysis of the density", "program": "our DFT code", "known_error": "In our tests on over 100 crystals, our DFT code's and VASP's mean charges of an element differed by 0.01 e in the median, and by about 0.3 e at most, in perchlorates, where our DFT code's match a calculation with all the electrons."}, "notes": ["Sites are numbered by element in the order of the structure's list, and are given only where an element's atoms differ by 0.05 e or more.", "A Bader charge is not an oxidation state: in a salt it's usually smaller, and in an alloy it also counts how the atoms share the space.", "Our own script averages the atoms' charges, and gives any maximum of the density on a bond between two like atoms of a non-metal or metalloid to those atoms.", "Electrons between the atoms, as in an electride, count as an atom's unless the density has a maximum there."], "caution": "The crystal's structure or ground state is in some doubt; see the notes after the results.", "structure": {"cell": {"a": 4.205, "c": 5.276}, "sites": [["V", "1a", 0, 0, 0], ["V", "1b", "1/3", "2/3", 0.4672], ["Ru", "1a", 0, 0, 0.4877], ["Ru", "1c", "2/3", "1/3", 0.2285], ["Rh", "1b", "1/3", "2/3", 0.9681], ["Rh", "1c", "2/3", "1/3", 0.7299]], "relaxed_in": "r²SCAN", "starting_structure": "a calculated one from the Alexandria database"}, "values": {"mean_charges_e": {"V": 1.21, "Ru": -0.53, "Rh": -0.68}, "charges_of_unlike_sites_e": {"Ru1": -0.64, "Ru2": -0.41, "Rh1": -0.78, "Rh2": -0.58}, "mean_basin_volumes_Å3": {"V": 9.0, "Ru": 15.7, "Rh": 15.7}}, "ground_state": {"method": "r²SCAN", "program": "our DFT code", "energy_above_hull_meV_per_atom": 45, "magnetic_order": "ferromagnetic", "kind_of_order_is_decided_in_this_method": false}, "notes_on_the_results": {"notes": ["The remaining notes are on the crystal's structure and ground state.", "The magnetic order is undecided, since the lowest states are too close to rank with confidence. DFT often gives a metal weak moments that the real one lacks, so this one's may not be real."]}, "run_times": {"this_property": ["Our DFT code, r²SCAN single point with Bader charges (6 atoms, 1,152 k-points, spin-polarised): 5.1 min on 4 vCPUs (Intel Xeon)."]}}